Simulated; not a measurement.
{"formula": "Hf3Al3N", "space_group": "Fd-3m", "property": "dilute substitutional solute", "of": {"solute": "Cu"}, "method": {"name": "r²SCAN supercell, relaxed in a fixed cell and corrected for its strain", "program": "dft", "known_error": "In pure non-magnetic metals, plain r²SCAN missed 22 measured heats of solution by 0.13 eV on average and up to 0.5, 32 changes of volume by 0.6 Å³ and up to 3.8, with transition metals' the worst, and 18 bindings with a vacancy by 0.07 eV and up to 0.2, and all three heats at saturation were 0.3 to 0.7 eV too high; no compound was checked."}, "notes": ["One atom of Cu took the place of one of Al or N or Hf in a supercell of 56 atoms that repeats every 8.6 Å, and the atoms were relaxed in the fixed cell. Each of four unlike sites was calculated.", "An element's sites are numbered in the order in which the structure lists them.", "The values leave out spin–orbit coupling."], "values": {"replaces": "Al", "site": ["Al", "16c", 0, 0, 0], "heat_of_solution_from_its_element_eV": -0.91, "chemical_potential_of_the_replaced_atom_for_that_heat_from_its_element_eV": -0.55, "heat_of_solution_at_saturation_eV": -0.42, "change_of_volume_Å3_per_solute_atom": -3.6}, "structure": {"origin_choice": 2, "cell": {"a": 12.12}, "sites": [["Hf", "48f", 0.4406, 0.125, 0.125], ["Al", "16c", 0, 0, 0], ["Al", "32e", 0.2105, 0.2105, 0.2105], ["N", "16d", 0.5, 0.5, 0.5]], "relaxed_in": "r²SCAN", "starting_structure": "a calculated one from the Alexandria database"}, "ground_state": {"method": "r²SCAN", "program": "dft", "energy_above_hull_meV_per_atom": 37, "magnetic_order": "none"}, "notes_on_the_results": {"notes": ["Its heat of solution on Al1 is −0.91 eV, counted from fcc Cu (space group Fm-3m), so dissolving it gives off heat. By these energies the host lies above a mixture of other phases, and so can't grow in equilibrium. The conditions that those would set stand in for its growth, with a chemical potential, counted from the element at 0 K, of −0.55 eV for Al. The heat would be −0.71 eV on Al2, 2.12 eV on N and 2.74 eV on Hf. At saturation the heat on Al1 is −0.42 eV, with chemical potentials, counted from the elements at 0 K, of −0.49 eV for Cu and −0.55 eV for Al, in equilibrium with solid HfAl₂ from the Materials Project and solid Hf₂CuAl₃ from the Materials Project. With little or no cost even then, it may dissolve far beyond the dilute limit, or form a compound that isn't listed. The host lies 37 meV per atom above its competing phases of other formulas, and is taken as level with them for the chemical potentials, which is a convention: setting them by the host and some of those phases could move a heat by many times that much.", "With the Cu on Al1, relaxing moves the nearest atoms: 6 Al by 0.09 Å inwards; 6 Hf by 0.03 Å outwards. The Cu stays on the site, and as nearest neighbours has 6 Al at 2.55 Å and 6 Hf at 3.18 Å. By the cell's stress and the host's bulk modulus, each atom of Cu would shrink the crystal by 3.6 Å³, or 23% of a mean atom's volume. The Cu has next to no moment.", "On Al2 the Cu would change the volume by −3.6 Å³, and has 6 Al at 2.52 to 2.81 Å and 6 Hf at 2.92 to 3.19 Å. On N it would change the volume by +17.9 Å³, and has 6 Hf at 2.48 Å. On Hf it would change the volume by −3.7 Å³, ends 0.65 Å off the site, and has 2 N at 2.62 Å, 6 Al at 2.65 to 2.88 Å and 4 Hf at 3.09 Å.", "No site between the atoms was calculated. Each cell was relaxed again after the Cu had been pushed 0.3 Å off its place, so that no symmetry could hold it. That gained no more than 0.02 eV. A lower form may still have been missed. Zero-point motion and the entropy of vibrations are left out."]}, "run_times": {"this_property": ["Choice of a supercell: 3 s on 16 vCPUs (Intel Xeon).", "r²SCAN single point (28 atoms, 400 k-points): 3.5 min on 4 vCPUs (Intel Xeon Platinum 8175M).", "r²SCAN single point, 10 runs: from 29 s (28 atoms, 400 k-points) to 3.7 min (56 atoms, 200 k-points) on 16 vCPUs, summing to 16 min.", "r²SCAN relaxation in a fixed cell, 12 runs (56 atoms, 25 k-points): from 28 s (4 steps) to 1.8 min (6 steps) on 16 vCPUs (AMD EPYC), summing to 12 min.", "Together these used 7.7 vCPU-hours.", "Its runs, timed or not, include those on the perfect crystal, but not any shared ones behind its elements' energies and its competing phases."]}}